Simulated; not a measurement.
{"formula": "SnGe2Se6", "space_group": "C2/c", "property": "refractive index and optical absorption", "method": {"name": "r²SCAN+rVV10 by independent particles, moved to HSE06's gap, without excitons, local fields, phonons or spin–orbit coupling", "program": "dft", "known_error": "In our tests on 54 crystals with direct gaps over 1.2 eV, it missed the refractive index measured below the gap by 3% on average, while Abbe numbers were about a quarter too high, and absorption near the edge was often only half the measured."}, "notes": ["The onsets share the error of HSE06's gap. In our tests on 150 semiconductors to which it gave 1 to 4 eV, HSE06 missed the measured gap by 0.3 eV on average, and was up to about 1 eV too narrow in ionic ones.", "The remaining notes are on the crystal's structure and ground state.", "The gap in r²SCAN+rVV10 is typically 20 to 30% too narrow, by our tests."], "caution": "Some of these results are doubtful; see the notes after them.", "values": {"refractive_index_at_long_wavelengths": 2.74, "electronic_permittivity": 7.52, "refractive_index_at_589_nm": 3.22, "refractive_index_at_589_nm_by_polarisation": {"at 4° from c": 3.12, "along b": 3.22, "nearly perpendicular to the bc plane": 3.3}, "birefringence_at_long_wavelengths": 0.16, "birefringence_at_589_nm": 0.178, "abbe_number": null, "onset_of_direct_absorption_at_1_per_μm_eV": 2.11, "onset_above_band_gap_eV": 0.1, "onset_of_direct_absorption_at_10_per_μm_eV": 2.44, "direct_absorption_at_589_nm_per_μm": 0.96, "efficiency_of_an_ideal_solar_cell_0.5_μm_thick_by_direct_absorption_percent": 19.9}, "structure": {"cell": {"a": 13.414, "b": 13.425, "c": 6.184, "beta": 114.93}, "sites": [["Sn", "4e", 0, 0.1939, 0.25], ["Ge", "8f", 0.2062, 0.4188, 0.327], ["Se", "8f", 0.1072, 0.0795, 0.608], ["Se", "8f", 0.1263, 0.2763, 0.0908], ["Se", "8f", 0.1415, 0.4266, 0.6256]], "relaxed_in": "r²SCAN+rVV10", "starting_structure": "a calculated one from the Alexandria database"}, "ground_state": {"method": "r²SCAN+rVV10", "program": "dft", "energy_above_hull_meV_per_atom": 59, "magnetic_order": "none"}, "notes_on_the_results": {"notes": ["Every transition is moved up by 0.51 eV, which makes the least direct gap 2.01 eV, as in HSE06. That is also its band gap.", "The transition across r²SCAN+rVV10's least direct gap, at Γ, is allowed: its Kane energy 2|p|²/m is 1.77 eV, as a mean over polarisations.", "Some polarisation reaches 1 per μm at 2.03 eV, and at 2.35 eV all of them do, a spread of 0.32 eV. The first polarisation lies at 54° from c and the last at 32° from c, 85° apart.", "Up to 9 eV, the mean ε₂, smoothed by 0.1 eV, has a peak of 9.6 at 5.1 eV.", "Light of 589 nm lies above the direct gap, so the index there is the real part of a complex one, which we haven't tested and which can change fast with the wavelength. The mean index rises by 0.4002 from 656 to 486 nm, for an Abbe number of 5.5, which doesn't count, since the crystal absorbs at or near those wavelengths.", "Sunlight (AM1.5G) offers 14.3 mA/cm² above the band gap of 2.01 eV, of which a film 500 nm thick on a mirror, with no reflection at its front, absorbs 12.6. With only the radiative loss of a perfect absorber with that gap, a film's efficiency would be 19.9%.", "Spin–orbit coupling, which is left out, narrows the least direct gap by 0.09 eV, and may move the onsets by as much."]}, "run_times": {"this_property": ["HSE06 single point with band energies (18 atoms, 24 k-points, bands at 9 k-points): 37 s on 32 vCPUs (AMD EPYC).", "r²SCAN+rVV10 single point with independent-particle optics (18 atoms, 36 k-points, 228 bands, k·p interpolation between the k-points): 1.9 min on 4 vCPUs (AMD EPYC).", "r²SCAN+rVV10 single point with independent-particle optics (18 atoms, 36 k-points, 1 k-point for the optics, 33 empty bands): 22 s on 16 vCPUs (AMD EPYC).", "Together these used 33 vCPU-minutes."]}}